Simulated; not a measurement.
{"formula": "Co3Ni", "space_group": "Pm-3m", "property": "magnetic moments under pressure", "method": {"name": "r²SCAN, from cells of slightly less and more volume with the shape and atoms relaxed, at 0 K", "program": "dft", "known_error": "In our tests of r²SCAN on three strongly magnetic metals, the net moment's fall with pressure was within 12% of the measured one in two of them, but three times too small in YFe₂, and in 29 crystals whose d ln m/d ln V was 1 or more, another meta-GGA found no magnetic order in half, and typically differed by a factor of two in the rest."}, "notes": ["The remaining notes are on the crystal's structure and ground state.", "r²SCAN puts the magnetic metals Cr, Fe and Co too low in energy beside many of their compounds, so one that has been made can seem unstable, most of all where that element is among its competing phases.", "r²SCAN can give a metal moments that are too large, or that the real one lacks, and can choose the wrong order."], "caution": "The crystal's structure or ground state is in some doubt; see the notes after the results.", "structure": {"cell": {"a": 3.498}, "sites": [["Co", "3c", 0, 0.5, 0.5], ["Ni", "1a", 0, 0, 0]], "relaxed_in": "r²SCAN", "starting_structure": "a calculated one from the Materials Project"}, "values": {"log_moment_slope_with_log_volume": 0.54, "hydrostatic_bulk_modulus_GPa": 214}, "ground_state": {"method": "r²SCAN", "program": "dft", "energy_above_hull_meV_per_atom": 14, "magnetic_order": "ferromagnetic"}, "notes_on_the_results": {"notes": ["With 2% less and more volume (steps of 0.02 in ln V), and the shape and atoms relaxed, in the same magnetic order, the pressure changes by +4.49 and −4.05 GPa, which is a bulk modulus of 214 GPa.", "The integral of the spin density's size, which is 1.81 μB per atom, changes by −1.08% when squeezed and by +1.06% when stretched, so d ln m/d ln V is 0.54. The net moment changes by −0.065 and +0.066 μB per formula unit.", "The remaining notes are on the crystal's structure and ground state.", "The crystal lies 14 meV per atom above another structure of this formula, one from the Materials Project in space group P6_3/mmc."]}, "run_times": {"this_property": ["r²SCAN relaxation in a fixed cell, 3 runs (4 atoms, 5,324 k-points, spin-polarised, 1 step): 10 to 12 s each on 16 vCPUs (AMD EPYC), summing to 34 s."]}}